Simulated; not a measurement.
{"series": "The ions of VX, in the gas", "what_changes": "the ligand X", "about": "These values are gathered from the members' own records, and the series may have further members that aren't given here. A pair of members is compared in the methods that have both. The methods disagree on it if two put it in opposite orders, each by more than any stated margin, and it's otherwise too close to tell if one is within that margin. Signs are counted likewise. A percentage is null where the mean size is within the margin. Agreement between methods doesn't show that they're right.", "quantities": [{"quantity": "the vertical ionisation energy, in eV", "methods_and_checks": ["Single points in PySCF, in a triple-zeta basis with diffuse functions (quadruple zeta for CCSD(T)), on ωB97X-D3(BJ) structures, with a shared spin–orbit shift and, unless the value is vertical, zero-point energy. A member may never have been made. The check that follows covers only the members that are marked as within it. On 24 measured vertical ionisation energies of transition metals' compounds (d⁰ and d¹⁰ halides and oxides, metallocenes and two carbonyls), ωB97M-V is off by a mean of 0.22 eV (2.3%), which passes the limit of 5% that was set beforehand, as do its trends."], "members": [{"member": "VCp (X = Cp)", "note": "It's within the check.", "ωB97M-V": 5.58, "PBE0-D3(BJ)": 5.7, "r²SCAN-D4": 5.74, "B2GP-PLYP-D3(BJ)": 5.66, "CCSD(T)": 5.77}, {"member": "VH (X = H)", "ωB97M-V": 6.94, "PBE0-D3(BJ)": 7.13, "r²SCAN-D4": 7.26, "B2GP-PLYP-D3(BJ)": 6.91, "CCSD(T)": 6.96}, {"member": "VMe (X = Me)", "ωB97M-V": 6.72, "PBE0-D3(BJ)": 6.89, "r²SCAN-D4": 7.03, "B2GP-PLYP-D3(BJ)": 6.71, "CCSD(T)": 6.79}, {"member": "VF (X = F)", "ωB97M-V": 7.37, "PBE0-D3(BJ)": 7.56, "r²SCAN-D4": 7.67, "B2GP-PLYP-D3(BJ)": 7.35, "CCSD(T)": 7.42}, {"member": "VCl (X = Cl)", "note": "The lowest state of VCl⁺ at the neutral's structure differs from the neutral's by more than one electron's orbital, so a spectrum's first strong band may be another's.", "ωB97M-V": 7.48, "PBE0-D3(BJ)": 7.58, "r²SCAN-D4": 7.66, "B2GP-PLYP-D3(BJ)": 7.44, "CCSD(T)": 7.44}, {"member": "VBr (X = Br)", "note": "In r²SCAN-D4, VBr⁺ at the neutral's structure slid away from the electronic state that it started in. The lowest state of VBr⁺ at the neutral's structure differs from the neutral's by more than one electron's orbital, so a spectrum's first strong band may be another's.", "ωB97M-V": 7.45, "PBE0-D3(BJ)": 7.52, "r²SCAN-D4": 7.51, "B2GP-PLYP-D3(BJ)": 7.38, "CCSD(T)": 7.43}, {"member": "VI (X = I)", "note": "The lowest state of VI⁺ at the neutral's structure differs from the neutral's by more than one electron's orbital, so a spectrum's first strong band may be another's.", "ωB97M-V": 7.34, "PBE0-D3(BJ)": 7.36, "r²SCAN-D4": 7.28, "B2GP-PLYP-D3(BJ)": 7.21, "CCSD(T)": 7.25}, {"member": "V(NH2) (X = NH2, amido)", "ωB97M-V": 6.51, "PBE0-D3(BJ)": 6.65, "r²SCAN-D4": 6.71, "B2GP-PLYP-D3(BJ)": 6.49, "CCSD(T)": 6.57}, {"member": "V(NMe2) (X = NMe2, dimethylamido)", "ωB97M-V": 6.18, "PBE0-D3(BJ)": 6.29, "r²SCAN-D4": 6.31, "B2GP-PLYP-D3(BJ)": 6.15, "CCSD(T)": 6.27}, {"member": "V(NEtMe) (X = NEtMe, ethylmethylamido)", "ωB97M-V": 6.04, "PBE0-D3(BJ)": 6.15, "r²SCAN-D4": 6.17, "B2GP-PLYP-D3(BJ)": 6.01, "CCSD(T)": 6.14}, {"member": "V(OH) (X = OH, hydroxo)", "ωB97M-V": 6.86, "PBE0-D3(BJ)": 7.02, "r²SCAN-D4": 7.1, "B2GP-PLYP-D3(BJ)": 6.85, "CCSD(T)": 6.93}, {"member": "V(OMe) (X = OMe, methoxo)", "ωB97M-V": 6.62, "PBE0-D3(BJ)": 6.75, "r²SCAN-D4": 6.78, "B2GP-PLYP-D3(BJ)": 6.61, "CCSD(T)": 6.69}, {"member": "V(OiPr) (X = OiPr, isopropoxo)", "ωB97M-V": 6.48, "PBE0-D3(BJ)": 6.59, "r²SCAN-D4": 6.61, "B2GP-PLYP-D3(BJ)": 6.46, "CCSD(T)": 6.55}, {"member": "V(SH) (X = SH, sulfanyl)", "ωB97M-V": 7.04, "PBE0-D3(BJ)": 7.14, "r²SCAN-D4": 7.15, "B2GP-PLYP-D3(BJ)": 6.92, "CCSD(T)": 7.03}], "agreement": {"margin": 0.05, "all methods": {"on_each_member's_sign": {"agree": 14, "disagree": 0}, "on_each_pair's_order": {"agree": 82, "disagree": 2, "too_close_to_tell": 7}}, "PBE0-D3(BJ) against ωB97M-V": {"on_each_member's_sign": {"agree": 14, "disagree": 0}, "on_each_pair's_order": {"agree": 85, "disagree": 0, "too_close_to_tell": 6}, "mean_difference": 0.123, "mean_absolute_difference_as_percent_of_the_mean_size": 1.8, "mean_absolute_difference_in_changes_between_members_as_percent_of_their_mean_size": 7.9}, "r²SCAN-D4 against ωB97M-V": {"on_each_member's_sign": {"agree": 14, "disagree": 0}, "on_each_pair's_order": {"agree": 83, "disagree": 2, "too_close_to_tell": 6}, "mean_difference": 0.169, "mean_absolute_difference_as_percent_of_the_mean_size": 2.6, "mean_absolute_difference_in_changes_between_members_as_percent_of_their_mean_size": 17.6}, "B2GP-PLYP-D3(BJ) against ωB97M-V": {"on_each_member's_sign": {"agree": 14, "disagree": 0}, "on_each_pair's_order": {"agree": 86, "disagree": 0, "too_close_to_tell": 5}, "mean_difference": -0.0329, "mean_absolute_difference_as_percent_of_the_mean_size": 0.7, "mean_absolute_difference_in_changes_between_members_as_percent_of_their_mean_size": 7.9}, "CCSD(T) against ωB97M-V": {"on_each_member's_sign": {"agree": 14, "disagree": 0}, "on_each_pair's_order": {"agree": 85, "disagree": 0, "too_close_to_tell": 6}, "mean_difference": 0.045, "mean_absolute_difference_as_percent_of_the_mean_size": 1.0, "mean_absolute_difference_in_changes_between_members_as_percent_of_their_mean_size": 11.6}}}, {"quantity": "the adiabatic ionisation energy, in eV", "methods_and_checks": ["Single points in PySCF, in a triple-zeta basis with diffuse functions (quadruple zeta for CCSD(T)), on ωB97X-D3(BJ) structures, with a shared spin–orbit shift and, unless the value is vertical, zero-point energy. A member may never have been made. Each ion has the lowest form that any start reached. Other isomers weren't searched for, and may lie lower. The check that follows covers only the members that are marked as within it. On 23 measured adiabatic ionisation energies of transition metals' compounds (small oxides, carbonyls, Cp compounds and three monofluorides), ωB97M-V is off by a mean of 0.22 eV (2.9%), which passes the limit of 5% that was set beforehand, as do its trends."], "members": [{"member": "VCp (X = Cp)", "note": "It's within the check.", "ωB97M-V": 5.54, "PBE0-D3(BJ)": 5.64, "r²SCAN-D4": 5.68, "B2GP-PLYP-D3(BJ)": 5.63, "CCSD(T)": 5.69}, {"member": "VH (X = H)", "ωB97M-V": 6.93, "PBE0-D3(BJ)": 7.13, "r²SCAN-D4": 7.25, "B2GP-PLYP-D3(BJ)": 6.9, "CCSD(T)": 6.96}, {"member": "VMe (X = Me)", "note": "VMe⁺ keeps 1 imaginary mode, of up to 370i cm⁻¹, which pushing the atoms that way didn't remove.", "ωB97M-V": 6.67, "PBE0-D3(BJ)": 6.83, "r²SCAN-D4": 6.96, "B2GP-PLYP-D3(BJ)": 6.66, "CCSD(T)": 6.74}, {"member": "VF (X = F)", "ωB97M-V": 7.32, "PBE0-D3(BJ)": 7.49, "r²SCAN-D4": 7.61, "B2GP-PLYP-D3(BJ)": 7.3, "CCSD(T)": 7.37}, {"member": "VCl (X = Cl)", "ωB97M-V": 7.39, "PBE0-D3(BJ)": 7.49, "r²SCAN-D4": 7.57, "B2GP-PLYP-D3(BJ)": 7.36, "CCSD(T)": 7.35}, {"member": "VBr (X = Br)", "note": "In r²SCAN-D4, VBr⁺ slid away from the electronic state that it started in.", "ωB97M-V": 7.38, "PBE0-D3(BJ)": 7.44, "r²SCAN-D4": 7.41, "B2GP-PLYP-D3(BJ)": 7.32, "CCSD(T)": 7.35}, {"member": "VI (X = I)", "ωB97M-V": 7.3, "PBE0-D3(BJ)": 7.27, "r²SCAN-D4": 7.25, "B2GP-PLYP-D3(BJ)": 7.15, "CCSD(T)": 7.15}, {"member": "V(NH2) (X = NH2, amido)", "ωB97M-V": 6.48, "PBE0-D3(BJ)": 6.63, "r²SCAN-D4": 6.69, "B2GP-PLYP-D3(BJ)": 6.47, "CCSD(T)": 6.56}, {"member": "V(NMe2) (X = NMe2, dimethylamido)", "ωB97M-V": 6.08, "PBE0-D3(BJ)": 6.18, "r²SCAN-D4": 6.18, "B2GP-PLYP-D3(BJ)": 6.05, "CCSD(T)": 6.12}, {"member": "V(NEtMe) (X = NEtMe, ethylmethylamido)", "note": "V(NEtMe)⁺ has 1 new V–C contact at a bonding distance (2.46 Å). So this value isn't comparable with an intact ion's.", "ωB97M-V": 5.76, "PBE0-D3(BJ)": 5.87, "r²SCAN-D4": 5.88, "B2GP-PLYP-D3(BJ)": 5.74, "CCSD(T)": 5.8}, {"member": "V(OH) (X = OH, hydroxo)", "ωB97M-V": 6.73, "PBE0-D3(BJ)": 6.88, "r²SCAN-D4": 6.95, "B2GP-PLYP-D3(BJ)": 6.73, "CCSD(T)": 6.78}, {"member": "V(OMe) (X = OMe, methoxo)", "ωB97M-V": 6.41, "PBE0-D3(BJ)": 6.5, "r²SCAN-D4": 6.5, "B2GP-PLYP-D3(BJ)": 6.34, "CCSD(T)": 6.36}, {"member": "V(OiPr) (X = OiPr, isopropoxo)", "ωB97M-V": 6.28, "PBE0-D3(BJ)": 6.34, "r²SCAN-D4": 6.33, "B2GP-PLYP-D3(BJ)": 6.21, "CCSD(T)": 6.24}, {"member": "V(SH) (X = SH, sulfanyl)", "ωB97M-V": 7.0, "PBE0-D3(BJ)": 7.1, "r²SCAN-D4": 7.12, "B2GP-PLYP-D3(BJ)": 6.9, "CCSD(T)": 6.99}], "agreement": {"margin": 0.05, "all methods": {"on_each_member's_sign": {"agree": 14, "disagree": 0}, "on_each_pair's_order": {"agree": 84, "disagree": 2, "too_close_to_tell": 5}}, "PBE0-D3(BJ) against ωB97M-V": {"on_each_member's_sign": {"agree": 14, "disagree": 0}, "on_each_pair's_order": {"agree": 85, "disagree": 0, "too_close_to_tell": 6}, "mean_difference": 0.109, "mean_absolute_difference_as_percent_of_the_mean_size": 1.7, "mean_absolute_difference_in_changes_between_members_as_percent_of_their_mean_size": 9.0}, "r²SCAN-D4 against ωB97M-V": {"on_each_member's_sign": {"agree": 14, "disagree": 0}, "on_each_pair's_order": {"agree": 84, "disagree": 2, "too_close_to_tell": 5}, "mean_difference": 0.151, "mean_absolute_difference_as_percent_of_the_mean_size": 2.4, "mean_absolute_difference_in_changes_between_members_as_percent_of_their_mean_size": 17.8}, "B2GP-PLYP-D3(BJ) against ωB97M-V": {"on_each_member's_sign": {"agree": 14, "disagree": 0}, "on_each_pair's_order": {"agree": 87, "disagree": 0, "too_close_to_tell": 4}, "mean_difference": -0.0364, "mean_absolute_difference_as_percent_of_the_mean_size": 0.7, "mean_absolute_difference_in_changes_between_members_as_percent_of_their_mean_size": 8.4}, "CCSD(T) against ωB97M-V": {"on_each_member's_sign": {"agree": 14, "disagree": 0}, "on_each_pair's_order": {"agree": 85, "disagree": 0, "too_close_to_tell": 6}, "mean_difference": 0.0136, "mean_absolute_difference_as_percent_of_the_mean_size": 0.9, "mean_absolute_difference_in_changes_between_members_as_percent_of_their_mean_size": 11.6}}}, {"quantity": "the adiabatic electron affinity, in eV", "methods_and_checks": ["Single points in PySCF, in a triple-zeta basis with diffuse functions (quadruple zeta for CCSD(T)), on ωB97X-D3(BJ) structures, with a shared spin–orbit shift and, unless the value is vertical, zero-point energy. A member may never have been made. Each ion has the lowest form that any start reached. Other isomers weren't searched for, and may lie lower. The check that follows covers only the members that are marked as within it. On 36 measured adiabatic electron affinities of transition metals' compounds (mostly oxides and carbonyls, with only two halides), ωB97M-V is off by a mean of 0.20 eV (9.8%), which passes the limit of 12% that was set beforehand, as do its trends."], "members": [{"member": "VCp (X = Cp)", "note": "The methods disagree on the spin of VCp⁻: in CCSD(T) the quartet, at the neutral's structure, is 0.18 eV below the relaxed sextet that is given, in electronic energy. The methods disagree on the spin of VCp⁻: the quartet is lower in ωB97M-V, by up to 0.10 eV. The relaxed VCp⁻ is taken as the sextet in every method. In CCSD(T) the vertical affinity is above the adiabatic one, by up to 0.18 eV in electronic energy, which a method's own lowest structures and states couldn't give. These are single points on ωB97X-D3(BJ)'s, so at least one of the two values is poor there.", "ωB97M-V": 0.37, "PBE0-D3(BJ)": 0.4, "r²SCAN-D4": 0.58, "B2GP-PLYP-D3(BJ)": 0.36, "CCSD(T)": 0.31}, {"member": "VH (X = H)", "ωB97M-V": 0.57, "PBE0-D3(BJ)": 0.45, "r²SCAN-D4": 0.44, "B2GP-PLYP-D3(BJ)": 0.52, "CCSD(T)": 0.69}, {"member": "VMe (X = Me)", "ωB97M-V": 0.66, "PBE0-D3(BJ)": 0.48, "r²SCAN-D4": 0.46, "B2GP-PLYP-D3(BJ)": 0.61, "CCSD(T)": 0.78}, {"member": "VF (X = F)", "ωB97M-V": 0.94, "PBE0-D3(BJ)": 0.75, "r²SCAN-D4": 0.68, "B2GP-PLYP-D3(BJ)": 0.9, "CCSD(T)": 1.04}, {"member": "VCl (X = Cl)", "ωB97M-V": 1.17, "PBE0-D3(BJ)": 0.95, "r²SCAN-D4": 0.86, "B2GP-PLYP-D3(BJ)": 1.14, "CCSD(T)": 1.29}, {"member": "VBr (X = Br)", "note": "The methods disagree on the spin of VBr⁻: the sextet is lower in PBE0-D3(BJ) and r²SCAN-D4, by up to 0.15 eV. The relaxed VBr⁻ is taken as the quartet in every method.", "ωB97M-V": 1.22, "PBE0-D3(BJ)": 1.0, "r²SCAN-D4": 0.91, "B2GP-PLYP-D3(BJ)": 1.19, "CCSD(T)": 1.32}, {"member": "VI (X = I)", "note": "The methods disagree on the spin of VI⁻: the sextet is lower in PBE0-D3(BJ) and r²SCAN-D4, by up to 0.22 eV. The relaxed VI⁻ is taken as the quartet in every method.", "ωB97M-V": 1.28, "PBE0-D3(BJ)": 1.07, "r²SCAN-D4": 0.99, "B2GP-PLYP-D3(BJ)": 1.25, "CCSD(T)": 1.38}, {"member": "V(NH2) (X = NH2, amido)", "ωB97M-V": 0.61, "PBE0-D3(BJ)": 0.44, "r²SCAN-D4": 0.38, "B2GP-PLYP-D3(BJ)": 0.58, "CCSD(T)": 0.74}, {"member": "V(NMe2) (X = NMe2, dimethylamido)", "ωB97M-V": 0.66, "PBE0-D3(BJ)": 0.44, "r²SCAN-D4": 0.37, "B2GP-PLYP-D3(BJ)": 0.57, "CCSD(T)": 0.74}, {"member": "V(NEtMe) (X = NEtMe, ethylmethylamido)", "ωB97M-V": 0.66, "PBE0-D3(BJ)": 0.43, "r²SCAN-D4": 0.36, "B2GP-PLYP-D3(BJ)": 0.57, "CCSD(T)": 0.73}, {"member": "V(OH) (X = OH, hydroxo)", "ωB97M-V": 0.76, "PBE0-D3(BJ)": 0.57, "r²SCAN-D4": 0.51, "B2GP-PLYP-D3(BJ)": 0.71, "CCSD(T)": 0.86}, {"member": "V(OMe) (X = OMe, methoxo)", "ωB97M-V": 0.75, "PBE0-D3(BJ)": 0.54, "r²SCAN-D4": 0.47, "B2GP-PLYP-D3(BJ)": 0.67, "CCSD(T)": 0.83}, {"member": "V(OiPr) (X = OiPr, isopropoxo)", "ωB97M-V": 0.79, "PBE0-D3(BJ)": 0.57, "r²SCAN-D4": 0.51, "B2GP-PLYP-D3(BJ)": 0.72, "CCSD(T)": 0.87}, {"member": "V(SH) (X = SH, sulfanyl)", "ωB97M-V": 1.02, "PBE0-D3(BJ)": 0.77, "r²SCAN-D4": 0.7, "B2GP-PLYP-D3(BJ)": 1.05, "CCSD(T)": 1.12}], "agreement": {"margin": 0.05, "all methods": {"on_each_member's_sign": {"agree": 14, "disagree": 0}, "on_each_pair's_order": {"agree": 64, "disagree": 11, "too_close_to_tell": 16}}, "PBE0-D3(BJ) against ωB97M-V": {"on_each_member's_sign": {"agree": 14, "disagree": 0}, "on_each_pair's_order": {"agree": 72, "disagree": 0, "too_close_to_tell": 19}, "mean_difference": -0.186, "mean_absolute_difference_as_percent_of_the_mean_size": 23.2, "mean_absolute_difference_in_changes_between_members_as_percent_of_their_mean_size": 20.5}, "r²SCAN-D4 against ωB97M-V": {"on_each_member's_sign": {"agree": 14, "disagree": 0}, "on_each_pair's_order": {"agree": 64, "disagree": 10, "too_close_to_tell": 17}, "mean_difference": -0.231, "mean_absolute_difference_as_percent_of_the_mean_size": 31.9, "mean_absolute_difference_in_changes_between_members_as_percent_of_their_mean_size": 37.5}, "B2GP-PLYP-D3(BJ) against ωB97M-V": {"on_each_member's_sign": {"agree": 14, "disagree": 0}, "on_each_pair's_order": {"agree": 78, "disagree": 0, "too_close_to_tell": 13}, "mean_difference": -0.0443, "mean_absolute_difference_as_percent_of_the_mean_size": 5.9, "mean_absolute_difference_in_changes_between_members_as_percent_of_their_mean_size": 11.8}, "CCSD(T) against ωB97M-V": {"on_each_member's_sign": {"agree": 14, "disagree": 0}, "on_each_pair's_order": {"agree": 77, "disagree": 0, "too_close_to_tell": 14}, "mean_difference": 0.0886, "mean_absolute_difference_as_percent_of_the_mean_size": 11.9, "mean_absolute_difference_in_changes_between_members_as_percent_of_their_mean_size": 13.3}}}, {"quantity": "the peak of the total cross section for ionisation by electrons, in Å²", "methods_and_checks": ["The binary-encounter-Bethe (BEB) model, on PySCF's Hartree–Fock orbitals with its threshold moved to DFT's ionisation energy, or on G₀W₀'s levels from ωB97X-D3(BJ). Both have core potentials beyond Ne. On 1 measured peak cross section of a transition metal's compound, BEB on Hartree–Fock's levels is off by 0.30 Å² (2.0%), but that is too few to judge."], "members": [{"member": "VCp (X = Cp)", "BEB on Hartree–Fock's levels": 14.8, "BEB on G₀W₀'s levels": 16.6}, {"member": "VH (X = H)", "BEB on Hartree–Fock's levels": 5.09, "BEB on G₀W₀'s levels": 5.81}, {"member": "VMe (X = Me)", "BEB on Hartree–Fock's levels": 7.62, "BEB on G₀W₀'s levels": 8.96}, {"member": "VF (X = F)", "BEB on Hartree–Fock's levels": 4.77, "BEB on G₀W₀'s levels": 5.93}, {"member": "VCl (X = Cl)", "BEB on Hartree–Fock's levels": 8.49, "BEB on G₀W₀'s levels": 8.54}, {"member": "VBr (X = Br)", "BEB on Hartree–Fock's levels": 10.0, "BEB on G₀W₀'s levels": 9.44}, {"member": "VI (X = I)", "note": "Hartree–Fock's electronic state is only partly like DFT's, so the sum on its levels is rougher than usual.", "BEB on Hartree–Fock's levels": 11.5, "BEB on G₀W₀'s levels": 10.8}, {"member": "V(NH2) (X = NH2, amido)", "BEB on Hartree–Fock's levels": 7.05, "BEB on G₀W₀'s levels": 8.43}, {"member": "V(NMe2) (X = NMe2, dimethylamido)", "BEB on Hartree–Fock's levels": 12.2, "BEB on G₀W₀'s levels": 14.4}, {"member": "V(NEtMe) (X = NEtMe, ethylmethylamido)", "BEB on Hartree–Fock's levels": 14.7, "BEB on G₀W₀'s levels": 17.3}, {"member": "V(OH) (X = OH, hydroxo)", "BEB on Hartree–Fock's levels": 5.91, "BEB on G₀W₀'s levels": 7.22}, {"member": "V(OMe) (X = OMe, methoxo)", "BEB on Hartree–Fock's levels": 8.5, "BEB on G₀W₀'s levels": 10.1}, {"member": "V(OiPr) (X = OiPr, isopropoxo)", "BEB on Hartree–Fock's levels": 13.4, "BEB on G₀W₀'s levels": 15.8}, {"member": "V(SH) (X = SH, sulfanyl)", "note": "Hartree–Fock's electronic state is only partly like DFT's, so the sum on its levels is rougher than usual.", "BEB on Hartree–Fock's levels": 8.45, "BEB on G₀W₀'s levels": 9.93}], "agreement": {"BEB on G₀W₀'s levels against BEB on Hartree–Fock's levels": {"on_each_member's_sign": {"agree": 14, "disagree": 0}, "on_each_pair's_order": {"agree": 85, "disagree": 6}, "mean_difference": 1.2, "mean_absolute_difference_as_percent_of_the_mean_size": 14.6, "mean_absolute_difference_in_changes_between_members_as_percent_of_their_mean_size": 28.9}}}, {"quantity": "the mean static electronic polarisability, in Å³", "methods_and_checks": ["ωB97M-V without its VV10 term, in PySCF, with all electrons in x2c-TZVPPall and diffuse functions. The polarisability is the electronic part alone, from the dipole in small static fields. The check that follows covers only the members that are marked as within it. On 16 measured polarisabilities (of hydrides, halides, three metallocenes and OsO4), ωB97M-V is off by a mean of 0.31 Å³ (3.6%), which passes the limit of 6% that was set beforehand, as do its trends."], "members": [{"member": "VCp (X = Cp)", "ωB97M-V": 24.9}, {"member": "VH (X = H)", "ωB97M-V": 11.6}, {"member": "VMe (X = Me)", "ωB97M-V": 13.2}, {"member": "VF (X = F)", "ωB97M-V": 10.4}, {"member": "VCl (X = Cl)", "ωB97M-V": 11.5}, {"member": "VBr (X = Br)", "ωB97M-V": 12.6}, {"member": "VI (X = I)", "ωB97M-V": 14.4}, {"member": "V(NH2) (X = NH2, amido)", "ωB97M-V": 13.6}, {"member": "V(NMe2) (X = NMe2, dimethylamido)", "ωB97M-V": 18.0}, {"member": "V(NEtMe) (X = NEtMe, ethylmethylamido)", "ωB97M-V": 19.9}, {"member": "V(OH) (X = OH, hydroxo)", "ωB97M-V": 12.0}, {"member": "V(OMe) (X = OMe, methoxo)", "ωB97M-V": 14.5}, {"member": "V(OiPr) (X = OiPr, isopropoxo)", "ωB97M-V": 18.1}, {"member": "V(SH) (X = SH, sulfanyl)", "ωB97M-V": 13.4}]}]}